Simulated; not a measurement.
{"formula": "BiCr2TaO8", "space_group": "Cmmm", "property": "magnetic ground state among collinear orders", "method": {"name": "r²SCAN+U (U = 1 eV on Cr)", "program": "dft", "known_error": "On oxides and halides with a U in our tests, it told rightly whether a magnet has a net moment or is an antiferromagnet in 158 of 184, missed measured ordered moments by 0.3 μB on average, and gave an order to 10 of 11 that really have none. Its competing phases and elements may have used any of our builds. Put on one zero, their energies agreed within 0.13 meV per atom in nine of ten, but about one magnetic run in fifty ended in another state."}, "notes": ["The moments are spins alone, and a site's is that within a sphere whose radius is about 0.4 of its atom's shortest bond.", "A label such as O1 counts that element's sites, in the structure's order.", "The values with spin–orbit coupling rest on a further run, with no atom moved and the spins started along c. All the others leave it out.", "In our tests on oxides, the gap in r²SCAN with a U missed measured ones by 0.5 eV on average, and was about as often too wide as too narrow."], "caution": "Some of these results are doubtful; see the notes after them.", "structure": {"cell": {"a": 6.494, "b": 6.612, "c": 6.325}, "sites": [["Bi", "2a", 0, 0, 0], ["Cr", "4l", 0, 0.5, 0.259], ["Ta", "2d", 0, 0, 0.5], ["O", "4g", 0.3167, 0, 0], ["O", "4h", 0.3047, 0, 0.5], ["O", "8n", 0, 0.201, 0.266]], "relaxed_in": "r²SCAN+U (U = 1 eV on Cr)", "starting_structure": "a calculated one from the Alexandria database"}, "values": {"magnetic_order": "antiferromagnetic", "kind_of_order_is_decided_in_this_method": true, "net_moment_μB_per_formula_unit": 0.0, "site_moments_μB": {"Cr": [2.4, -2.4], "O1": [0.03, -0.03]}, "with_spin_orbit": {"sizes_of_spin_moments_μB": {"Cr": 2.4}}, "without_it_on_the_same_k_points": {"sizes_of_spin_moments_μB": {"Cr": 2.4}}, "list_of_orders": [{"order": "the ground state's order (spins opposed in all of the Cr–Cr pairs at 3.05 Å, none at 3.28 Å and all at 4.63 Å)", "energy_meV_per_magnetic_atom": -9.6}, {"order": "spins opposed in none of the Cr–Cr pairs at 3.05 Å, none at 3.28 Å and all at 4.63 Å", "energy_meV_per_magnetic_atom": -8.5}, {"order": "spins opposed in all of the Cr–Cr pairs at 3.05 Å, none at 3.28 Å and half at 4.63 Å", "energy_meV_per_magnetic_atom": -8.4}, {"order": "spins opposed in none of the Cr–Cr pairs at 3.05 Å, none at 3.28 Å and half at 4.63 Å", "energy_meV_per_magnetic_atom": -7.9}, {"order": "parallel spins", "energy_meV_per_magnetic_atom": 0}]}, "ground_state": {"method": "r²SCAN+U", "program": "dft", "energy_above_hull_meV_per_atom": 116}, "notes_on_the_results": {"notes": ["By their coarse meshes of k-points, the list's energies can be several meV off.", "Spins are opposed in all of the Cr–Cr pairs at 3.05 Å and in none at 3.28 Å.", "This is the lowest state found from 13 collinear starts. The list's distances and energies, per Cr, are from rougher runs with fewer k-points, on the structure relaxed from parallel spins. With the two compared states relaxed and with the full k-points, this state lies 10.6 meV per Cr below parallel spins. The list leaves out further states, from −2.8 up.", "The electrons with a U may settle in several states, and this is the lowest that a search found in this cell."]}}